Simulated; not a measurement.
{"formula": "Na3Ag3CuF8", "space_group": "C2/m", "property": "a calculation that gave no result", "of": {"calculation": "magnetocrystalline anisotropy", "settings": {"functional": "r2SCAN", "self-consistent": false}}, "method": {"name": "magnetocrystalline anisotropy, for the crystal as relaxed in r²SCAN+U (U = 3 eV on Cu)", "program": "dft"}, "notes": ["The remaining notes are on the crystal's structure and ground state.", "In our tests on five chlorides and bromides, the gap in r²SCAN with a U was up to 1.5 eV too narrow. We have tested no fluoride, whose gap may be several eV too narrow.", "r²SCAN+U can choose the wrong magnetic order, or give one to a crystal that really has none.", "Where Cu is beyond divalent, the gap and the moments can be false: r²SCAN with a U gave both to LaCuO₃, whose films are paramagnetic metals (Wang et al., arXiv:2504.07369, 2025)."], "caution": "The crystal's structure or ground state is in some doubt; see the notes after the results.", "structure": {"cell": {"a": 11.3, "b": 6.447, "c": 6.776, "beta": 121.59}, "sites": [["Na", "2a", 0, 0, 0], ["Na", "4e", 0.25, 0.25, 0], ["Ag", "2d", 0, 0.5, 0.5], ["Ag", "4f", 0.25, 0.25, 0.5], ["Cu", "2b", 0, 0.5, 0], ["F", "4i", 0.2352, 0, 0.2144], ["F", "4i", 0.2655, 0, 0.7738], ["F", "8j", 0.0132, 0.2871, 0.811]], "relaxed_in": "r²SCAN+U (U = 3 eV on Cu)", "starting_structure": "a calculated one from the Alexandria database"}, "ground_state": {"method": "r²SCAN+U", "program": "dft", "energy_above_hull_meV_per_atom": 29, "magnetic_order": "ferromagnetic", "kind_of_order_is_decided_in_this_method": false}, "notes_on_the_results": {"notes": ["The anisotropy is not settled, since second variation couldn't be solved, and self-consistent runs alone aren't made for an order of so low a symmetry. The finest k-mesh has 48 points, with a smearing of 0.05 eV.", "The remaining notes are on the crystal's structure and ground state.", "The magnetic order is undecided, since the lowest states are too close to rank with confidence."]}, "run_times": {"this_calculation": ["r²SCAN single point with force-theorem magnetic anisotropy, stopped by an error (15 atoms, 48 k-points, spin-polarised): 24 s on 16 vCPUs (Intel Xeon).", "r²SCAN single point (15 atoms, 48 k-points, spin-polarised): 46 s on 4 vCPUs (Intel Xeon).", "pymatgen, Ewald sums of magnetic dipoles: 1 s on 4 vCPUs (AMD EPYC).", "Together these used 9.5 vCPU-minutes."]}}